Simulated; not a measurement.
{"material": "amorphous Si₀.₈Ca₀.₂O₁.₃₁N₀.₃₃ on GaN", "family": "amorphous insulators on GaN and silicon carbide", "design": {"channel": "GaN", "host": "Si", "guest": "Ca", "share": 0.2, "nitrogen": 0.2}, "what": "one cell of amorphous Si₀.₈Ca₀.₂O₁.₃₁N₀.₃₃", "formula": "Ca9N14O60Si36", "method": "Quenched from the melt with the learned potential PET-MAD, which also gave the vibrations, and relaxed with its cell in r²SCAN (our DFT code). The gap with vibrations is from one snapshot, so its difference from the gap at rest is noisy. A gap is at Γ. It passes over one filled level for every 20 anions, and up to as many empty ones that are spread over fewer than ten atoms. The optical permittivity is from r²SCAN in VASP.", "check_against_measurements": {"summary": "Barriers for holes were compared with 18 photoemission values from three groups, mostly of simple oxides on GaN. A change of insulator within one group's values was 0.63 eV off, against 1.03 eV for predicting no change, but among the metal oxides alone it was hardly better than predicting no change. Barriers for electrons failed the same check (1.6 eV off, no better than no change), and oxynitrides, the interface's own dipole and the other properties are unchecked.", "properties": {"barrier for holes": {"bar": "missed, with an error in a change of 0.63 eV, where 0.5 was allowed and predicting no change gives 1.03", "least_change_taken_as_resolved": "0.65 eV"}}, "failed": {"barrier for electrons": "an error in a change of 1.63 eV, against a bar of 0.50 and 1.60 for predicting no change"}}, "known_limit": "Against 12 measured cases on GaN and SiC, ten of this method's conduction edges were within about 0.8 eV, as often high as low. MgO's was about 3 eV too low, and that of an oxide of Al and Ti 1.5 eV too high. So a change in the barrier for electrons between insulators was no better than predicting none.", "caveats": ["By our own rule, a cell is partly crystallised if its cations' strongest Bragg peak is over half a perfect crystal's. Glassy ones have 0.15 to 0.4 of it, and some lie between.", "The hybrid's gaps of these glasses can miss those of real films by about 2 eV either way. Silica's is 9.9 eV against a measured 8.9 (Afanas'ev and Stesmans, 2000), and MgO's barriers on GaN are 2.3 eV for holes and 0.1 for electrons, against a measured 1.2 and 2.8 (Supardan and colleagues, 2019)."], "quench_ps": 13.8, "partly_crystallised": false, "density_g_cm3": 2.524, "optical_permittivity_zz": 2.58, "gap_ev": {"r2scan": 4.236, "hse06": 5.169, "dielectric_dependent_pbe0": 7.129, "dielectric_dependent_pbe0_with_vibrations": 6.854}, "cations": {"Ca": {"anions_around": 5.333, "median_bond_angstrom": 2.399}, "Si": {"anions_around": 4.0, "median_bond_angstrom": 1.645}}, "largest_force_left_ev_angstrom": 0.051, "structure_from_learned_potential": {"lattice_angstrom": [[11.898, 0.0, 0.0], [0.0, 11.898, 0.0], [0.0, 0.0, 11.898]], "sites_fractional": [["N", 0.5164, 0.4884, 0.0585], ["O", 0.5039, 0.116, 0.5651], ["N", 0.8554, 0.104, 0.4305], ["O", 0.0298, 0.9457, 0.2374], ["O", 0.0963, 0.074, 0.3954], ["O", 0.6644, 0.7889, 0.147], ["O", 0.6915, 0.9804, 0.9412], ["Si", 0.1382, 0.0064, 0.2869], ["O", 0.2385, 0.7249, 0.9739], ["O", 0.761, 0.4452, 0.7705], ["O", 0.7969, 0.1867, 0.7291], ["N", 0.5928, 0.7, 0.5123], ["O", 0.1794, 0.1006, 0.1921], ["N", 0.024, 0.1663, 0.7695], ["Si", 0.4597, 0.4295, 0.9453], ["O", 0.7357, 0.3881, 0.0415], ["Si", 0.5455, 0.6715, 0.6486], ["Si", 0.8089, 0.0373, 0.9796], ["O", 0.2714, 0.4611, 0.5327], ["Si", 0.9657, 0.888, 0.1339], ["O", 0.8959, 0.2965, 0.9093], ["Si", 0.446, 0.1613, 0.4507], ["Si", 0.3775, 0.9293, 0.3294], ["Si", 0.6563, 0.5017, 0.0575], ["Si", 0.9873, 0.1608, 0.419], ["O", 0.0565, 0.8344, 0.0516], ["Si", 0.4194, 0.957, 0.076], ["O", 0.1373, 0.8715, 0.5966], ["O", 0.1354, 0.5026, 0.8194], ["Ca", 0.7417, 0.177, 0.2383], ["Si", 0.1157, 0.7125, 0.0219], ["Si", 0.9127, 0.6352, 0.5891], ["O", 0.2539, 0.6823, 0.5654], ["O", 0.3883, 0.3391, 0.6801], ["Si", 0.1977, 0.419, 0.9107], ["Si", 0.1059, 0.1867, 0.6523], ["Ca", 0.2147, 0.2798, 0.3009], ["O", 0.3289, 0.4665, 0.9273], ["O", 0.5306, 0.4215, 0.3104], ["N", 0.7302, 0.7432, 0.3386], ["Si", 0.2165, 0.0855, 0.0604], ["O", 0.2032, 0.2959, 0.863], ["Ca", 0.868, 0.0423, 0.626], ["N", 0.7308, 0.9164, 0.51], ["O", 0.58, 0.2497, 0.1539], ["Ca", 0.3595, 0.7796, 0.8515], ["O", 0.3927, 0.2678, 0.2021], ["O", 0.7689, 0.1626, 0.0199], ["N", 0.74, 0.9784, 0.2703], ["Si", 0.037, 0.0591, 0.8633], ["Si", 0.4853, 0.7155, 0.4096], ["O", 0.8028, 0.3594, 0.3141], ["Ca", 0.6814, 0.4371, 0.4359], ["Ca", 0.6114, 0.2076, 0.6937], ["O", 0.9019, 0.0316, 0.8783], ["O", 0.1073, 0.0843, 0.9775], ["N", 0.444, 0.5646, 0.6379], ["O", 0.4295, 0.9099, 0.2017], ["Si", 0.1879, 0.9527, 0.6964], ["O", 0.3108, 0.9204, 0.7345], ["O", 0.2194, 0.4586, 0.2295], ["Si", 0.9283, 0.3488, 0.2608], ["Si", 0.9059, 0.2502, 0.7806], ["O", 0.1292, 0.4338, 0.0294], ["O", 0.3946, 0.6102, 0.4222], ["O", 0.0929, 0.954, 0.7967], ["O", 0.6949, 0.5679, 0.1727], ["Si", 0.3373, 0.5779, 0.5419], ["Ca", 0.4638, 0.9319, 0.6055], ["O", 0.649, 0.6221, 0.7242], ["O", 0.4935, 0.7783, 0.7097], ["O", 0.1798, 0.2953, 0.6277], ["O", 0.2854, 0.9677, 0.0452], ["O", 0.3986, 0.0575, 0.3725], ["Si", 0.5151, 0.2973, 0.2658], ["O", 0.1104, 0.6312, 0.1328], ["Ca", 0.3445, 0.1928, 0.8322], ["O", 0.6916, 0.5719, 0.9422], ["Si", 0.7166, 0.7752, 0.4794], ["O", 0.4641, 0.2895, 0.9626], ["O", 0.1971, 0.0835, 0.654], ["Si", 0.8711, 0.4694, 0.6956], ["O", 0.482, 0.8945, 0.9658], ["O", 0.5279, 0.0774, 0.8182], ["O", 0.8183, 0.7248, 0.5588], ["Si", 0.2981, 0.3311, 0.5695], ["O", 0.5911, 0.3829, 0.6044], ["Si", 0.4502, 0.2124, 0.0795], ["O", 0.5513, 0.2122, 0.369], ["N", 0.4319, 0.8421, 0.4228], ["Si", 0.8266, 0.2897, 0.0254], ["N", 0.537, 0.447, 0.8197], ["Si", 0.4916, 0.4342, 0.6812], ["O", 0.8502, 0.51, 0.5618], ["O", 0.5243, 0.6714, 0.2814], ["N", 0.3419, 0.2559, 0.4621], ["N", 0.0158, 0.2715, 0.3397], ["O", 0.0096, 0.1704, 0.5577], ["O", 0.9421, 0.3558, 0.7014], ["O", 0.0257, 0.661, 0.9295], ["Si", 0.651, 0.6818, 0.2319], ["Si", 0.1142, 0.4952, 0.1523], ["Si", 0.7739, 0.9957, 0.4037], ["Si", 0.5573, 0.0143, 0.9336], ["O", 0.031, 0.6807, 0.5372], ["Ca", 0.3982, 0.5273, 0.22], ["O", 0.3073, 0.1812, 0.0336], ["N", 0.9405, 0.5912, 0.7253], ["Si", 0.0572, 0.6125, 0.8081], ["O", 0.9942, 0.4587, 0.2102], ["O", 0.8823, 0.9812, 0.0774], ["O", 0.2399, 0.9216, 0.3125], ["Si", 0.1369, 0.7346, 0.6058], ["Si", 0.6603, 0.5249, 0.8193], ["O", 0.898, 0.2756, 0.1403], ["N", 0.4959, 0.0768, 0.0507], ["Si", 0.7577, 0.8449, 0.2337], ["O", 0.8791, 0.8007, 0.1873], ["O", 0.1288, 0.708, 0.739]]}, "structure_after_r2scan": {"lattice_angstrom": [[11.696, 0.035, -0.073], [0.035, 12.155, -0.171], [-0.073, -0.171, 11.7]], "sites_fractional": [["N", 0.5194, 0.483, 0.0643], ["O", 0.5064, 0.1166, 0.5647], ["N", 0.8525, 0.1013, 0.4245], ["O", 0.0248, 0.9549, 0.2377], ["O", 0.0986, 0.0774, 0.3989], ["O", 0.6606, 0.7773, 0.1436], ["O", 0.6904, 0.9782, 0.9337], ["Si", 0.1391, 0.0103, 0.2869], ["O", 0.2445, 0.7177, 0.9869], ["O", 0.765, 0.4486, 0.7721], ["O", 0.7964, 0.1939, 0.725], ["N", 0.5924, 0.7027, 0.5159], ["O", 0.1815, 0.1021, 0.1935], ["N", 0.0257, 0.1698, 0.7691], ["Si", 0.4617, 0.4255, 0.9476], ["O", 0.7377, 0.3842, 0.0452], ["Si", 0.5459, 0.6713, 0.6531], ["Si", 0.808, 0.0372, 0.9723], ["O", 0.2728, 0.4585, 0.5274], ["Si", 0.9647, 0.8904, 0.1321], ["O", 0.8976, 0.2977, 0.9103], ["Si", 0.449, 0.1598, 0.4477], ["Si", 0.38, 0.9291, 0.3278], ["Si", 0.6607, 0.4969, 0.0648], ["Si", 0.9849, 0.1609, 0.4183], ["O", 0.0624, 0.8317, 0.0588], ["Si", 0.4207, 0.9587, 0.0737], ["O", 0.1407, 0.8682, 0.5938], ["O", 0.1432, 0.509, 0.8159], ["Ca", 0.7405, 0.1708, 0.2392], ["Si", 0.1187, 0.709, 0.0328], ["Si", 0.9109, 0.636, 0.5917], ["O", 0.2534, 0.6768, 0.5717], ["O", 0.3903, 0.342, 0.679], ["Si", 0.1965, 0.4223, 0.909], ["Si", 0.107, 0.1874, 0.6502], ["Ca", 0.2127, 0.2819, 0.2993], ["O", 0.3293, 0.4639, 0.9338], ["O", 0.5255, 0.4182, 0.3156], ["N", 0.7306, 0.7468, 0.3399], ["Si", 0.2158, 0.0859, 0.0589], ["O", 0.2003, 0.3011, 0.8586], ["Ca", 0.8671, 0.0458, 0.6278], ["N", 0.7329, 0.9177, 0.5122], ["O", 0.5809, 0.2503, 0.1518], ["Ca", 0.3509, 0.7817, 0.8524], ["O", 0.3905, 0.2653, 0.1997], ["O", 0.7679, 0.1613, 0.0134], ["N", 0.7306, 0.9733, 0.2674], ["Si", 0.0348, 0.063, 0.8586], ["Si", 0.4824, 0.7174, 0.4118], ["O", 0.7986, 0.3551, 0.314], ["Ca", 0.6819, 0.4385, 0.4368], ["Ca", 0.6084, 0.2136, 0.6961], ["O", 0.8981, 0.0334, 0.8666], ["O", 0.101, 0.0848, 0.9791], ["N", 0.4472, 0.5629, 0.6375], ["O", 0.4332, 0.9088, 0.1982], ["Si", 0.1906, 0.956, 0.6912], ["O", 0.3143, 0.9263, 0.7359], ["O", 0.218, 0.4557, 0.2299], ["Si", 0.9266, 0.3454, 0.2626], ["Si", 0.9077, 0.2557, 0.778], ["O", 0.1216, 0.4393, 0.0256], ["O", 0.3908, 0.6135, 0.4216], ["O", 0.0925, 0.9597, 0.7902], ["O", 0.7001, 0.5627, 0.1834], ["Si", 0.337, 0.5746, 0.5413], ["Ca", 0.4754, 0.9344, 0.6146], ["O", 0.6493, 0.6229, 0.7329], ["O", 0.49, 0.7766, 0.7141], ["O", 0.1808, 0.2927, 0.6221], ["O", 0.2841, 0.9695, 0.0421], ["O", 0.4032, 0.0561, 0.3676], ["Si", 0.514, 0.2962, 0.2666], ["O", 0.1071, 0.6291, 0.1428], ["Ca", 0.3386, 0.193, 0.8254], ["O", 0.6967, 0.5686, 0.9522], ["Si", 0.7166, 0.7781, 0.4832], ["O", 0.4641, 0.287, 0.9583], ["O", 0.1982, 0.0838, 0.6492], ["Si", 0.8747, 0.4716, 0.6952], ["O", 0.481, 0.8963, 0.9599], ["O", 0.5244, 0.0723, 0.8098], ["O", 0.8159, 0.7265, 0.5671], ["Si", 0.2997, 0.3316, 0.5656], ["O", 0.5945, 0.3829, 0.603], ["Si", 0.4503, 0.2114, 0.0755], ["O", 0.5549, 0.2105, 0.3667], ["N", 0.4326, 0.844, 0.4234], ["Si", 0.8268, 0.2856, 0.0258], ["N", 0.54, 0.4472, 0.8224], ["Si", 0.4945, 0.4358, 0.6808], ["O", 0.8492, 0.5125, 0.5602], ["O", 0.5227, 0.6691, 0.2824], ["N", 0.3443, 0.2543, 0.4573], ["N", 0.0141, 0.2704, 0.3434], ["O", 0.0036, 0.1726, 0.559], ["O", 0.9453, 0.3587, 0.7002], ["O", 0.0276, 0.6592, 0.9361], ["Si", 0.6517, 0.6783, 0.2346], ["Si", 0.1097, 0.4949, 0.1546], ["Si", 0.7713, 0.9928, 0.4018], ["Si", 0.5544, 0.0128, 0.9273], ["O", 0.0295, 0.6802, 0.5384], ["Ca", 0.3962, 0.5264, 0.2202], ["O", 0.3051, 0.1792, 0.0271], ["N", 0.9431, 0.5918, 0.727], ["Si", 0.0616, 0.616, 0.8111], ["O", 0.9904, 0.4542, 0.2131], ["O", 0.8841, 0.9815, 0.0695], ["O", 0.2399, 0.9237, 0.3094], ["Si", 0.1368, 0.7351, 0.6087], ["Si", 0.6631, 0.526, 0.825], ["O", 0.9008, 0.2685, 0.1411], ["N", 0.4961, 0.0767, 0.0481], ["Si", 0.7521, 0.842, 0.2307], ["O", 0.8766, 0.8052, 0.1816], ["O", 0.1284, 0.715, 0.7453]]}, "run_times": ["r²SCAN and HSE06 on the channel's crystal in our DFT code (4 atoms): 11 s on 16 vCPUs (Intel Xeon).", "melt, quench and vibrations of the glass with PET-MAD, 6 runs (119 atoms): 2,065 to 2,385 s each on 4 vCPUs (AMD EPYC).", "r²SCAN relaxation of the glass in our DFT code, 6 runs (119 atoms): 214 to 523 s each on 16 vCPUs (Intel Xeon).", "levels of the glass in our DFT code, once with HSE06 and twice with dielectric-dependent PBE0, 6 runs (119 atoms): 252 to 469 s each on 16 vCPUs (Intel Xeon).", "melt and quench of the insulator on the channel with PET-MAD, 10 runs (308 atoms): 1,116 to 2,116 s each on 16 vCPUs (AMD EPYC, Intel Xeon).", "r²SCAN relaxation of the stack in our DFT code, 10 runs (398 atoms): 508 to 1,209 s each on 16 vCPUs (Intel Xeon)."]}